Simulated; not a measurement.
{"formula": "Ce3UN6", "space_group": "R-3", "property": "electric field gradients and quadrupole couplings", "method": {"name": "r²SCAN", "program": "dft", "known_error": "In our tests on 74 crystals, 83 quadrupole couplings of various elements lay typically 10% from the measured ones, and within 25% four times in five, though small ones can be far off."}, "notes": ["The gradients are for atoms at rest. Vzz is the tensor's principal value of largest size. A coupling is the size of eQVzz/h, for the isotope's tabulated quadrupole moment Q (Stone, IAEA, INDC(NDS)-0833, 2021). A site's number counts its element's sites in the structure's order. The gradients are calculated with harder PAW data than usual, which can change the gradients at elements other than U by about a tenth.", "Spin–orbit coupling is left out, which can move the gradients at and beside Ce and U. In our tests it moved some heavy elements' by next to nothing, and Bi's in Bi₂Se₃ by over half.", "The remaining notes are on the crystal's structure and ground state.", "In our tests against measurement, r²SCAN bound U₂N₃ too strongly, by 0.12 to 0.15 eV per atom, though it had UN's formation energy right.", "The gap in r²SCAN is typically 20 to 30% too narrow, by our tests.", "With spin–orbit coupling a gap in r²SCAN is usually too narrow, so it needn't be nearer the real one than the gap without."], "caution": "Some of these results are doubtful; see the notes after them.", "structure": {"cell": {"a": 9.811, "c": 11.572}, "sites": [["Ce", "18f", 0.036, 0.2658, 0.2133], ["U", "3a", 0, 0, 0], ["U", "3b", 0, 0, 0.5], ["N", "18f", 0.0271, 0.1811, 0.8783], ["N", "18f", 0.0363, 0.2111, 0.4091]], "relaxed_in": "r²SCAN", "starting_structure": "a calculated one from the Alexandria database"}, "values": {"sites": {"Ce": {"Vzz_1e21_V_per_m2": -18.0, "asymmetry": 0.06}, "U1": {"Vzz_1e21_V_per_m2": -52.4, "asymmetry": 0.0, "Vzz_axis": "along c"}, "U2": {"Vzz_1e21_V_per_m2": 57.5, "asymmetry": 0.0, "Vzz_axis": "along c"}, "N1": {"Vzz_1e21_V_per_m2": -1.06, "asymmetry": 0.73, "isotope": "14N", "quadrupole_coupling_size_MHz": 0.523, "highest_NQR_line_MHz": 0.488}, "N2": {"Vzz_1e21_V_per_m2": -0.9, "asymmetry": 0.9, "isotope": "14N", "quadrupole_coupling_size_MHz": 0.445, "highest_NQR_line_MHz": 0.433}}}, "ground_state": {"method": "r²SCAN", "program": "dft", "energy_above_hull_meV_per_atom": 0, "magnetic_order": "none"}, "notes_on_the_results": {"notes": ["Where the asymmetry is near 1, Vzz's sign and axis say little."]}, "run_times": {"this_property": ["r²SCAN single point with electric field gradients (20 atoms, 128 k-points, 800 eV cutoff): 77 s on 16 vCPUs (Intel Xeon)."]}}